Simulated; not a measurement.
{"formula": "YScW2N6", "space_group": "C2/c", "property": "lattice thermal conductivity", "of": {"temperature_K": 300}, "method": {"name": "the phonons' Boltzmann equation with three-phonon, four-phonon and isotope scattering, and wave-like tunnelling between branches, on forces from r²SCAN", "program": "The DFT code, phono3py 4.13 and FourPhonon 1.3, with our own scripts for the force constants", "known_error": "In our test of r²SCAN near 300 K on 44 crystals that are bonded in three dimensions, it lay typically 13% above single crystals' measured values and 50% above polycrystals', and one in ten was off by a factor of 2."}, "notes": ["The crystal is taken as perfectly ordered, and any mixing of its elements on one kind of site, as in a solid solution, would usually lower the conductivity, and greatly if their masses differ widely.", "The conductivity is a mean over directions, for the perfect lattice as it is at 0 K, whether or not that survives to this temperature.", "The force constants were fitted to the forces in 70 randomly displaced supercells, with Born charges found by perturbation theory with r²SCAN.", "The strongest bonds set the cubic forces' share, which says little of a loosely held atom.", "The carriers' medians are weighted by the heat that each mode carries, and that of the free path needn't be the product of the other two. These medians follow whichever modes still carry the heat, so more scattering can raise them.", "Branches are counted from the lowest at each wavevector.", "The phonons' mesh has 350 wavevectors, and a listed mode's share of the heat is that of all its equivalent wavevectors together. The modes nearest Γ also stand for the longer waves that the mesh misses, so their shares, and those of the lowest frequencies, depend on the mesh.", "Tunnelling between branches is in the conductivity, and is left out of the shares of the heat and of the medians.", "An element's sites are numbered in the order in which the structure lists them.", "Wavevectors q are in the reciprocal axes of the conventional cell.", "The values leave out spin–orbit coupling.", "The remaining notes are on the crystal's structure and ground state.", "The gap in r²SCAN is typically 20 to 30% too narrow, by our tests."], "values": {"conductivity_W_per_m_K": 8.0, "conductivity_by_axis_W_per_m_K": {"a": 8.1, "b": 5.7, "c": 11}, "principal_conductivities_W_per_m_K": [5.7, 7.5, 11], "isotopically_pure_conductivity_W_per_m_K": 8.0, "conductivity_in_100_nm_grains_W_per_m_K": 4.5, "conductivity_by_axis_within_one_100_nm_grain_W_per_m_K": {"a": 4.4, "b": 3.2, "c": 6.2}, "frequency_below_which_heat_is_carried_in_100_nm_grains_cm-1": {"50%": 71, "90%": 183}, "percent_of_heat_by_the_lowest_three_branches_in_100_nm_grains": 59, "lattice_thermal_diffusivity_mm2_per_s": 4.0, "isochoric_heat_capacity_MJ_per_m3_K": 2.02, "heat_carriers": {"median_free_path_nm": 81, "median_speed_km_per_s": 2.8, "median_lifetime_ps": 27, "percent_of_heat_capacity_that_carries_half_the_heat": 0.73}, "frequency_below_which_heat_is_carried_cm-1": {"50%": 50, "90%": 141}, "percent_of_heat_by_frequency_cm-1": {"0 to 20": 4, "20 to 40": 33, "40 to 60": 26, "60 to 80": 13, "80 to 100": 7, "100 to 120": 4, "120 to 140": 3, "140 to 160": 3, "160 to 180": 2, "180 to 200": 1, "over 200": 5}, "percent_of_heat_by_branch": {"1": 32, "2": 25, "3": 18, "4": 3, "5": 5, "6": 2, "7 to 60": 15}, "modes_that_carry_the_most_heat": [{"branch": 3, "at": "q = (1/5, 0, 0)", "equivalent_wavevectors": 2, "frequency_cm-1": 39, "speed_km_per_s": 5.9, "lifetime_ps": 69, "percent_of_heat": 3.9}, {"branch": 1, "at": "q = (0, 0, 1/7)", "equivalent_wavevectors": 2, "frequency_cm-1": 24, "speed_km_per_s": 2.8, "lifetime_ps": 200, "percent_of_heat": 3.3}, {"branch": 3, "at": "q = (1/5, 0, −1/7)", "equivalent_wavevectors": 2, "frequency_cm-1": 46, "speed_km_per_s": 5.3, "lifetime_ps": 52, "percent_of_heat": 3.0}, {"branch": 1, "at": "q = (0, 1/5, 0)", "equivalent_wavevectors": 2, "frequency_cm-1": 19, "speed_km_per_s": 2.7, "lifetime_ps": 180, "percent_of_heat": 2.5}, {"branch": 2, "at": "q = (0, 0, 1/7)", "equivalent_wavevectors": 2, "frequency_cm-1": 25, "speed_km_per_s": 3.0, "lifetime_ps": 120, "percent_of_heat": 2.2}, {"branch": 1, "at": "q = (1/5, 1/5, −1/7)", "equivalent_wavevectors": 4, "frequency_cm-1": 25, "speed_km_per_s": 2.5, "lifetime_ps": 100, "percent_of_heat": 2.1}, {"branch": 3, "at": "q = (0, 0, 1/7)", "equivalent_wavevectors": 2, "frequency_cm-1": 50, "speed_km_per_s": 5.8, "lifetime_ps": 28, "percent_of_heat": 1.9}, {"branch": 2, "at": "q = (1/5, 1/5, 0)", "equivalent_wavevectors": 4, "frequency_cm-1": 30, "speed_km_per_s": 3.0, "lifetime_ps": 60, "percent_of_heat": 1.8}], "heat_capacity_weighted_anharmonic_linewidth_percent_of_frequency": 1.7, "cubic_forces_at_classical_thermal_displacements_percent_of_harmonic": 13, "four_phonon_percent_of_heat_carrying_phonons_scattering": 4, "tunnelling_percent_of_conductivity": 4}, "structure": {"cell": {"a": 11.277, "b": 9.448, "c": 6.204, "beta": 114.81}, "sites": [["Y", "4e", 0, 0.0959, 0.25], ["Sc", "4e", 0, 0.7289, 0.25], ["W", "8f", 0.2064, 0.4146, 0.187], ["N", "8f", 0.1131, 0.1084, 0.6708], ["N", "8f", 0.1223, 0.2504, 0.1483], ["N", "8f", 0.145, 0.462, 0.8657]], "relaxed_in": "r²SCAN", "starting_structure": "a calculated one from the Alexandria database"}, "ground_state": {"method": "r²SCAN", "program": "dft", "energy_above_hull_meV_per_atom": 35, "magnetic_order": "none"}, "notes_on_the_results": {"notes": ["The direction of the lowest principal value lies along b.", "The conductivity would be 4% higher without four-phonon scattering, and 1% lower in the relaxation-time approximation.", "Our own correction for the longest sound waves, which phono3py's mesh samples poorly, gives 16% of the conductivity.", "The grains' walls are taken to scatter every phonon. The conductivity in grains includes 0.33 W/(m K) of tunnelling, which was calculated again with the walls' scattering added to the modes' widths. The values by axis within one grain include tunnelling.", "Tunnelling isn't calculated again for the mean values without four-phonon scattering and with one isotope of each element, but is held at 0.33 W/(m K).", "By the fitted force constants, the lowest optical mode at Γ is 65 cm⁻¹, moving the atoms mostly along c, with 79% of its kinetic energy on W and 16% on N (14% on N3); and the lowest mode of the waves that double the cell, at q = (1/2, 1/2, 0), is 51 cm⁻¹, with 63% of its kinetic energy on W, 19% on Y and 12% on N. A mode can be low because its atoms are heavy, so these shares needn't show which atom is held most loosely.", "A separate calculation of its harmonic spectrum, by frozen waves, found no imaginary mode at its own wavevectors."]}, "run_times": {"this_property": ["Drawing of randomly displaced supercells: 2 s on 4 vCPUs (AMD EPYC).", "r²SCAN single point, 58 runs: from 7 s (100 atoms, 2 k-points) to 59 s (100 atoms, 2×2×2 k-mesh) on 16 vCPUs, summing to 18 min.", "r²SCAN single point, 16 runs: from 31 s to 44 s (both of those: 60 atoms, 4 k-points) on 4 vCPUs (Intel Xeon), summing to 9.8 min.", "r²SCAN DFPT permittivity and Born charges with their ground state (20 atoms, 60 k-points, further k-points of its own for the field's response): 38 s on 16 vCPUs (Intel Xeon).", "phono3py and FourPhonon, phonon Boltzmann transport with three-phonon scattering and randomly sampled four-phonon processes, after a fit of force constants to given forces (20 atoms, 350 three-phonon q-points): 6.4 min on 16 vCPUs (AMD EPYC).", "Together these used 7.2 vCPU-hours."]}}